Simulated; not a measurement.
{"formula": "Ta3W", "space_group": "Fm-3m", "property": "pair of antisites", "of": {"defect": "Ta and W on each other's sites", "charge": 0}, "method": {"name": "r²SCAN supercell, relaxed in a fixed cell", "program": "dft", "known_error": "It wasn't checked against measurement; in seven tests a larger cell changed it by up to 0.34 eV, and may change it by more where the two atoms aren't neighbours or leave their sites."}, "notes": ["Two nearby atoms of unlike elements, from among Ta and W, were exchanged in a supercell of 64 atoms that repeats every 11.3 Å, and all atoms were relaxed in the fixed cell.", "An element's sites are numbered in the order in which the structure lists them.", "The values leave out spin–orbit coupling."], "caution": "The crystal's structure or ground state is in some doubt; see the notes after the results.", "structure": {"cell": {"a": 6.526}, "sites": [["Ta", "4a", 0, 0, 0], ["Ta", "8c", 0.25, 0.25, 0.25], ["W", "4b", 0.5, 0.5, 0.5]], "relaxed_in": "r²SCAN", "starting_structure": "an ordered model of a disordered alloy, made by putting other elements into a structure from the Materials Project or the Crystallography Open Database and relaxing it with the learned potential PET-OMat"}, "values": {"energy_to_exchange_two_nearby_atoms_eV": -0.08}, "ground_state": {"method": "r²SCAN", "program": "dft", "energy_above_hull_meV_per_atom": 24, "magnetic_order": "none"}, "notes_on_the_results": {"notes": ["The cheapest pair is Ta1–W (3.26 Å), whose exchange takes −0.08 eV. Since that is below zero, the crystal is lower with some atoms exchanged than in this order.", "The mean distance to the atoms that were nearest to each site goes from 2.83 to 2.80 Å with W on Ta1's site (8 Ta) and from 2.83 to 2.86 Å with Ta on W's site (8 Ta).", "A learned potential (PET-OMat) gave DFT its first guesses, and found no other low minimum by pushing the atoms around this pair, leaving aside any in which it goes back. Also relaxed: Ta2–W (2.83 Å), 0.04 eV higher.", "The remaining notes are on the crystal's structure and ground state.", "The crystal lies 24 meV per atom above another structure of this formula, one from Alexandria in space group Immm."]}, "run_times": {"this_property": ["The learned potential PET-OMat, relaxations of a supercell with an antisite pair (64 atoms, 2 defect positions): 18 s on 16 vCPUs (AMD EPYC).", "r²SCAN relaxation in a fixed cell, 3 runs (64 atoms, 3×3×3 k-mesh, 4 steps): 48 to 51 s each on 16 vCPUs (AMD EPYC), summing to 2.5 min.", "r²SCAN single point, 6 runs (64 atoms): from 76 s (3×3×3 k-mesh, spin-polarised) to 1.9 min (5×5×5 k-mesh) on 16 vCPUs (AMD EPYC), summing to 9.2 min.", "r²SCAN single point, 2 runs (4 atoms): 4 s (2,000 k-points) and 4 s (432 k-points) on 4 vCPUs (AMD EPYC).", "Together these used 3.2 vCPU-hours.", "Its runs, timed or not, include those on the perfect crystal."]}}